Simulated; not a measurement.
{"formula": "C6H15NO8", "space_group": "P2_1", "property": "band gap", "method": {"name": "HSE06, without phonons or spin–orbit coupling, but for the values that name the coupling", "program": "dft"}, "notes": ["HSE06's band edges were sought on its k-mesh, at points where the ground state's bands lie at or near their edges, and where its own levels pointed to a narrower gap. So a place that symmetry doesn't fix is usually taken from those bands, and is only rough.", "Coordinates of k are in the reciprocal axes of the conventional cell."], "values": {"band_gap_eV": 6.36, "gap_type": "indirect", "valence_top_at": "near k = (0, 0.4, 0.5)", "conduction_bottom_at": "zone-boundary point k = (0, 0, 0.5)", "least_direct_gap_eV": 6.47, "least_direct_gap_at": "near k = (0, 0.25, 0.5)", "band_gap_with_spin_orbit_eV": 6.35}, "structure": {"cell": {"a": 7.382, "b": 7.473, "c": 8.617, "beta": 92.51}, "sites": [["C", "2a", 0.1552, 0, 0.3379], ["C", "2a", 0.2048, 0.1892, 0.2868], ["C", "2a", 0.2917, 0.71, 0.4223], ["C", "2a", 0.2959, 0.6433, 0.9377], ["C", "2a", 0.334, 0.9024, 0.3793], ["C", "2a", 0.3259, 0.8352, 0.8891], ["H", "2a", 0.0552, 0.3545, 0.7391], ["H", "2a", 0.0133, 0.6359, 0.9548], ["H", "2a", 0.0755, 0.0111, 0.4417], ["H", "2a", 0.1252, 0.7165, 0.1127], ["H", "2a", 0.1277, 0.4953, 0.0768], ["H", "2a", 0.1889, 0.8223, 0.6884], ["H", "2a", 0.2457, 0.2467, 0.582], ["H", "2a", 0.2243, 0.116, 0.7263], ["H", "2a", 0.2849, 0.5557, 0.837], ["H", "2a", 0.3145, 0.4579, 0.3576], ["H", "2a", 0.3257, 0.9233, 0.9901], ["H", "2a", 0.3964, 0.9658, 0.4838], ["H", "2a", 0.4107, 0.6004, 0.0122], ["H", "2a", 0.4601, 0.8414, 0.8395], ["H", "2a", 0.4488, 0.3438, 0.7339], ["O", "2a", 0.0552, 0.9098, 0.2187], ["O", "2a", 0.1746, 0.2408, 0.1516], ["O", "2a", 0.189, 0.9002, 0.7809], ["O", "2a", 0.2081, 0.6739, 0.539], ["O", "2a", 0.2355, 0.2433, 0.6962], ["O", "2a", 0.2807, 0.283, 0.3958], ["O", "2a", 0.3485, 0.5922, 0.3251], ["O", "2a", 0.442, 0.9179, 0.2506], ["N", "2a", 0.1291, 0.6203, 0.0266]], "relaxed_in": "r²SCAN+rVV10", "starting_structure": "a measured one from the Crystallography Open Database"}, "ground_state": {"method": "r²SCAN+rVV10", "program": "dft", "energy_above_hull_meV_per_atom": 132, "band_gap_eV": 5.04, "magnetic_order": "none"}, "notes_on_the_results": {"notes": ["The gap with spin–orbit coupling is HSE06's, less the 0.01 eV that the coupling takes from the gap in r²SCAN on this structure.", "The remaining notes are on the crystal's structure and ground state.", "Its volume ends 5% smaller than in the measured structure from which it began. The calculation leaves out thermal and zero-point expansion."], "on_the_method": {"known_error": "In our tests on 19 crystals other than halides to which it gave over 6 eV, HSE06 missed the measured gap, mostly an edge of absorption, by 0.65 eV on average, and was usually too narrow."}}, "run_times": {"this_property": ["HSE06 single point with band energies (60 atoms, 12 k-points, bands at 7 k-points): 64 s on 16 vCPUs (AMD EPYC).", "r²SCAN single point, 2 runs (60 atoms): 10 s (3×3×3 k-mesh) and 25 s (90 k-points) on 16 vCPUs (AMD EPYC).", "r²SCAN single point with band energies, 2 runs (60 atoms, 3×3×3 k-mesh): 21 s (bands at 33 k-points) and 33 s (bands at 71 k-points) on 16 vCPUs (AMD EPYC).", "r²SCAN+SOC single point with band energies (60 atoms, 3×3×3 k-mesh, with a search for the band edges over many further k-points): 2.2 min on 16 vCPUs (AMD EPYC).", "Together these used 76 vCPU-minutes.", "Of these, the runs added for a study of the band edges with spin–orbit coupling (methods run: r²SCAN, r²SCAN+SOC) used 59 vCPU-minutes.", "A calculation may also rest on runs that weren't added for it."]}}